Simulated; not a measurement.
{"formula": "CuRuF6", "space_group": "P-1", "property": "lattice thermal conductivity", "of": {"temperature_K": 600}, "method": {"name": "the phonons' Boltzmann equation with three-phonon, four-phonon and isotope scattering but none by spins, and wave-like tunnelling between branches, on forces from r²SCAN", "program": "The DFT code, phono3py 4.13 and FourPhonon 1.3, with our own scripts for the force constants", "known_error": "In our test of r²SCAN near 300 K on 7 crystals with such strongly damped phonons, it was typically a factor of 1.4 from the measured value, and mostly too low. None of those was a metal or a magnet, or held hydrogen."}, "notes": ["The crystal is taken as perfectly ordered, and any mixing of its elements on one kind of site, as in a solid solution, would usually lower the conductivity, and greatly if their masses differ widely.", "The conductivity is a mean over directions, for the perfect lattice as it is at 0 K, whether or not that survives to this temperature.", "The force constants were fitted to the forces in 86 randomly displaced supercells, without the long-range forces of Born charges, for which the crystal's gap in r²SCAN is too narrow.", "The forces are those of the ferromagnetic state that was calculated, at 0 K. Heat that the spins carry is left out, and so is their scattering of phonons. That scattering would lower the lattice's part, above all where the spins are disordered. In our test at 300 K, MnF₂, MnO and MnTe, and NiO and Fe₂O₃ with a U, came out at 0.7 to 1.4 times their measured conductivities, but Cr₂O₃ at 3.4 times.", "The strongest bonds set the cubic forces' share, which says little of a loosely held atom.", "The carriers' medians are weighted by the heat that each mode carries, and that of the free path needn't be the product of the other two. These medians follow whichever modes still carry the heat, so more scattering can raise them.", "The carriers' speed along a direction is only its part that way, and the figures that name no direction are of the mean.", "Branches are counted from the lowest at each wavevector.", "The phonons' mesh has 1,331 wavevectors, and a listed mode's share of the heat is that of all its equivalent wavevectors together. The modes nearest Γ also stand for the longer waves that the mesh misses, so their shares, and those of the lowest frequencies, depend on the mesh. The four-phonon rates are sampled at random, so the lifetime and share of a mode that is scattered mostly that way can be far off.", "Tunnelling between branches is in the conductivity, and is left out of the shares of the heat and of the medians.", "An element's sites are numbered in the order in which the structure lists them.", "The heat capacity and the diffusivity too are the vibrations' alone.", "Wavevectors q are in the reciprocal axes of the conventional cell.", "The remaining notes are on the crystal's structure and ground state.", "r²SCAN can choose the wrong magnetic order, or give one to a crystal that really has none."], "caution": "Some of these results are doubtful; see the notes after them.", "values": {"conductivity_W_per_m_K": 2.7, "conductivity_by_axis_W_per_m_K": {"a": 2.9, "b": 2.2, "c": 3.9}, "principal_conductivities_W_per_m_K": [1.2, 2.8, 4.0], "isotopically_pure_conductivity_W_per_m_K": 2.7, "conductivity_in_100_nm_grains_W_per_m_K": 2.4, "conductivity_by_axis_within_one_100_nm_grain_W_per_m_K": {"a": 2.6, "b": 1.9, "c": 3.5}, "frequency_below_which_heat_is_carried_in_100_nm_grains_cm-1": {"50%": 66, "90%": 258}, "percent_of_heat_by_the_lowest_three_branches_in_100_nm_grains": 78, "lattice_thermal_diffusivity_mm2_per_s": 0.84, "isochoric_heat_capacity_MJ_per_m3_K": 3.17, "heat_carriers": {"median_free_path_nm": 7.7, "median_speed_km_per_s": 2.7, "median_lifetime_ps": 2.7, "percent_of_heat_capacity_that_carries_half_the_heat": 1.8}, "heat_carriers_along_the_best_direction": {"median_speed_km_per_s": 2.5, "median_lifetime_ps": 2.7, "percent_of_heat_capacity_that_carries_half_the_heat": 1.1}, "heat_carriers_along_the_worst_direction": {"median_speed_km_per_s": 1.4, "median_lifetime_ps": 2.7, "percent_of_heat_capacity_that_carries_half_the_heat": 0.88}, "frequency_below_which_heat_is_carried_cm-1": {"50%": 61, "90%": 208}, "percent_of_heat_by_frequency_cm-1": {"0 to 50": 39, "50 to 100": 40, "100 to 150": 8, "150 to 200": 4, "200 to 250": 1, "250 to 300": 2, "300 to 350": 3, "over 350": 4}, "percent_of_heat_by_branch": {"1": 28, "2": 32, "3": 21, "4": 3, "5": 2, "6": 1, "7 to 24": 14}, "modes_that_carry_the_most_heat": [{"branch": 3, "at": "q = (0, 0, 1/11)", "equivalent_wavevectors": 2, "frequency_cm-1": 30, "speed_km_per_s": 4.8, "lifetime_ps": 15, "percent_of_heat": 1.6}, {"branch": 3, "at": "q = (0, 1/11, −1/11)", "equivalent_wavevectors": 2, "frequency_cm-1": 26, "speed_km_per_s": 4.6, "lifetime_ps": 13, "percent_of_heat": 1.4}, {"branch": 3, "at": "q = (1/11, 0, 0)", "equivalent_wavevectors": 2, "frequency_cm-1": 24, "speed_km_per_s": 4.1, "lifetime_ps": 14, "percent_of_heat": 1.2}, {"branch": 2, "at": "q = (1/11, 0, 0)", "equivalent_wavevectors": 2, "frequency_cm-1": 22, "speed_km_per_s": 3.8, "lifetime_ps": 14, "percent_of_heat": 1.0}, {"branch": 2, "at": "q = (1/11, −1/11, 1/11)", "equivalent_wavevectors": 2, "frequency_cm-1": 18, "speed_km_per_s": 2.2, "lifetime_ps": 43, "percent_of_heat": 1.0}, {"branch": 2, "at": "q = (0, 0, 1/11)", "equivalent_wavevectors": 2, "frequency_cm-1": 21, "speed_km_per_s": 3.5, "lifetime_ps": 13, "percent_of_heat": 0.8}, {"branch": 2, "at": "q = (0, 1/11, −1/11)", "equivalent_wavevectors": 2, "frequency_cm-1": 23, "speed_km_per_s": 3.5, "lifetime_ps": 12, "percent_of_heat": 0.8}, {"branch": 2, "at": "q = (1/11, 0, −1/11)", "equivalent_wavevectors": 2, "frequency_cm-1": 18, "speed_km_per_s": 2.1, "lifetime_ps": 34, "percent_of_heat": 0.7}], "heat_capacity_weighted_anharmonic_linewidth_percent_of_frequency": 6.6, "cubic_forces_at_classical_thermal_displacements_percent_of_harmonic": 26, "four_phonon_percent_of_heat_carrying_phonons_scattering": 23, "tunnelling_percent_of_conductivity": 16}, "structure": {"cell": {"a": 4.903, "b": 4.966, "c": 5.288, "alpha": 115.78, "beta": 90.05, "gamma": 117.91}, "sites": [["Cu", "1a", 0, 0, 0], ["Ru", "1f", 0.5, 0, 0.5], ["F", "2i", 0.1113, 0.8703, 0.26], ["F", "2i", 0.26, 0.8642, 0.7605], ["F", "2i", 0.4121, 0.5429, 0.2666]], "relaxed_in": "r²SCAN", "starting_structure": "a calculated one from the Open Quantum Materials Database"}, "ground_state": {"method": "r²SCAN", "program": "dft", "energy_above_hull_meV_per_atom": 0, "magnetic_order": "ferromagnetic"}, "notes_on_the_results": {"notes": ["The direction of the lowest principal value lies 4° from the normal to a and c.", "The conductivity would be 28% higher without four-phonon scattering, and 1% lower in the relaxation-time approximation.", "Our own correction for the longest sound waves, which phono3py's mesh samples poorly, gives 7% of the conductivity.", "The grains' walls are taken to scatter every phonon. The conductivity in grains includes 0.43 W/(m K) of tunnelling, which was calculated again with the walls' scattering added to the modes' widths. The values by axis within one grain include tunnelling.", "Tunnelling isn't calculated again for the mean values without four-phonon scattering and with one isotope of each element, but is held at 0.43 W/(m K).", "By the fitted force constants, the lowest optical mode at Γ is 129 cm⁻¹, with 100% of its kinetic energy on F (38% on F2 and 37% on F3); and the lowest mode of the waves that double the cell, at q = (0, 1/2, 0), is 54 cm⁻¹, moving the atoms mostly along a, with 39% of its kinetic energy on Ru, 36% on F (15% on F1 and 14% on F2) and 25% on Cu. A mode can be low because its atoms are heavy, so these shares needn't show which atom is held most loosely.", "At 600 K its phonons are strongly damped. Heat then also shifts their frequencies, which is left out, and can change the value by a third or more.", "A separate calculation of its harmonic spectrum, by frozen waves, found no imaginary mode at its own wavevectors.", "The remaining notes are on the crystal's structure and ground state.", "The crystal's relaxation began in space group R-3 with 8 atoms in the primitive cell, and didn't keep that symmetry.", "The gap depends on the magnetic order: on the k-points of the final runs in r²SCAN, an order with opposed spins at +3.1 meV per Cu or Ru atom has a gap about 0.4 eV wider than the given order's.", "Without a U, the gap in r²SCAN of a compound with moments on an open d shell can be several times too narrow.", "The ground state leaves out spin–orbit coupling, which is strong on Ru, and can change or remove the moments, and with them the order and any gap."]}, "run_times": {"this_property": ["Drawing of randomly displaced supercells: 3 s on 4 vCPUs (AMD EPYC).", "r²SCAN single point, 90 runs (spin-polarised): from 44 s (48 atoms, 30 k-points) to 5.3 min (80 atoms, 4×4×4 k-mesh) on 16 vCPUs (AMD EPYC), summing to 2.6 h.", "phono3py and FourPhonon, phonon Boltzmann transport with three-phonon scattering and randomly sampled four-phonon processes, after a fit of force constants to given forces (8 atoms, 1,331 three-phonon q-points): 8.6 min on 16 vCPUs (Intel Xeon).", "Together these used 44 vCPU-hours."]}}